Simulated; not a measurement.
{"formula": "NdPO4", "space_group": "P2_1/c", "property": "the elastic constants, and the bulk, shear and Young's moduli", "method": {"name": "small strains, starting from the crystal as relaxed in optB88-vdW", "program": "VASP 6.6.1", "run_in": "optB88-vdW", "as_run": ["VASP strained the relaxed crystal, in optB88-vdW."], "in_general": "The cell is strained slightly along each independent direction, its atoms are relaxed, and the elastic constants are read from the stresses, in the ground state's own method and magnetic order. The moduli are Hill's means for a dense polycrystal at 0 K. They say how a perfect crystal gives at first, and nothing of when it yields or breaks. Our DFT code, VASP or ABINIT gives the forces and stresses, and our own scripts fit the constants to them. Outside our DFT code they also relax the atoms, and they correct VASP's stress for its cutoff.", "caveats": ["Our PAW files hold the 4f electrons of Nd in the core, as those of a trivalent ion, so its 4f moments and levels are left out unless a method treats that shell by name."]}, "notes": ["VASP strained the relaxed crystal, in optB88-vdW."], "values": {"bulk_modulus_in_GPa": 123, "shear_modulus_in_GPa": 60, "Young's_modulus_in_GPa": 155}, "structure": {"cell": {"a": 6.444, "b": 6.999, "c": 8.179, "beta": 126.32}, "sites": [["Nd", "4e", 0.182, 0.1572, 0.2813], ["P", "4e", 0.3106, 0.6621, 0.1973], ["O", "4e", 0.1179, 0.6665, 0.618], ["O", "4e", 0.191, 0.5047, 0.2509], ["O", "4e", 0.3368, 0.6047, 0.027], ["O", "4e", 0.4106, 0.2118, 0.1234]], "relaxed_in": "optB88-vdW", "starting_structure": "a measured one from the Crystallography Open Database"}, "notes_on_the_results": {"notes": ["Elastic constants in GPa (atoms relaxed under strains of about 1%, x along a and y in the plane of a and b): C₁₁ = 260, C₁₂ = 69.1, C₁₃ = 72.2, C₂₂ = 230, C₂₃ = 74.2, C₃₃ = 201, C₄₄ = 55.9, C₅₅ = 49.6, C₆₆ = 51.8, C₁₅ = −0.2, C₂₅ = −18.5, C₃₅ = −15.1, C₄₆ = −14.2.", "A polycrystal, by Hill's mean: bulk modulus 123 GPa, shear modulus 60.3 GPa, Young's modulus 155 GPa, Poisson's ratio 0.29."]}, "run_times": {"this_calculation": ["The learned potential PET-OMat, finite-difference Hessian to precondition DFT's relaxation, 9 runs (24 atoms): 14 to 17 s each on 4 vCPUs (AMD EPYC), summing to 2.3 min.", "VASP, optB88-vdW relaxation in a fixed cell for the elastic constants, 9 runs (24 atoms, 72 k-points): from 2.6 min (2 steps) to 12 min (3 steps) on 32 vCPUs, summing to 53 min.", "Together these used 28 vCPU-hours."]}}